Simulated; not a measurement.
{"formula": "Cs2Ag2CaBr6", "space_group": "C2/m", "property": "refractive index and optical absorption", "method": {"name": "r²SCAN+rVV10 by independent particles, moved to HSE06's gap, without excitons, local fields, phonons or spin–orbit coupling", "program": "dft", "known_error": "In our tests on 54 crystals with direct gaps over 1.2 eV, it missed the refractive index measured below the gap by 3% on average, while Abbe numbers were about a quarter too high, and absorption near the edge was often only half the measured."}, "notes": ["The onsets share the error of HSE06's gap. In our tests on 80 compounds of Cu or Ag, HSE06 missed the measured gap by 0.35 eV on average, and was usually too narrow.", "The remaining notes are on the crystal's structure and ground state.", "r²SCAN+rVV10 puts Cu's and Ag's filled d levels too high, so such a compound's gap is typically 1 to 2 eV too narrow, and can close."], "structure": {"cell": {"a": 14.779, "b": 7.793, "c": 7.744, "beta": 120.36}, "sites": [["Cs", "4i", 0.2452, 0, 0.7089], ["Ag", "4i", 0.4216, 0, 0.2969], ["Ca", "2a", 0, 0, 0], ["Br", "4i", 0.2234, 0, 0.159], ["Br", "8j", 0.044, 0.2508, 0.3011]], "relaxed_in": "r²SCAN+rVV10", "starting_structure": "a calculated one from the Alexandria database"}, "values": {"refractive_index_at_long_wavelengths": 1.8, "electronic_permittivity": 3.25, "refractive_index_at_589_nm": 1.84, "refractive_index_at_589_nm_by_polarisation": {"at 18° from c": 1.81, "along b": 1.84, "at 12° from a": 1.88}, "birefringence_at_long_wavelengths": 0.068, "birefringence_at_589_nm": 0.076, "abbe_number": 27, "onset_of_direct_absorption_at_1_per_μm_eV": 4.01, "onset_above_band_gap_eV": 0.24, "onset_of_direct_absorption_at_10_per_μm_eV": 4.72, "direct_absorption_at_589_nm_per_μm": 0, "efficiency_of_an_ideal_solar_cell_0.5_μm_thick_by_direct_absorption_percent": 0.0}, "ground_state": {"method": "r²SCAN+rVV10", "program": "dft", "energy_above_hull_meV_per_atom": 55, "magnetic_order": "none"}, "notes_on_the_results": {"notes": ["Every transition is moved up by 0.77 eV, which makes the least direct gap 3.90 eV, as in HSE06. The band gap in HSE06 is 3.78 eV, and without phonons nothing is absorbed between the two.", "The transition across r²SCAN+rVV10's least direct gap, at Γ, is forbidden or nearly so: its Kane energy 2|p|²/m is under 0.01 eV. The first transition at that point whose mean Kane energy is 1 eV or more lies 0.06 eV higher.", "Some polarisation reaches 1 per μm at 3.96 eV, and at 4.53 eV all of them do, a spread of 0.57 eV. The first polarisation lies along b and the last perpendicular to the ab plane, 90° apart.", "Up to 11 eV, the mean ε₂, smoothed by 0.1 eV, has peaks of 1.5 at 5.6 eV and 4.2 at 7.6 eV."]}, "run_times": {"this_property": ["HSE06 single point with band energies (11 atoms, 16 k-points, bands at 3 k-points): 14 s on 16 vCPUs (Intel Xeon).", "r²SCAN+rVV10 single point with independent-particle optics (11 atoms, 48 k-points, 24-point k-mesh for the optics, 125 bands, k·p interpolation between the k-points): 84 s on 4 vCPUs (Intel Xeon).", "r²SCAN+rVV10 single point with independent-particle optics (11 atoms, 48 k-points, 1 k-point for the optics, 32 empty bands): 48 s on 4 vCPUs (Intel Xeon).", "Together these used 13 vCPU-minutes."]}}